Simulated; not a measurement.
{"formula": "Cs2NiH4", "space_group": "I4/mmm", "property": "refractive index and optical absorption", "method": {"name": "r²SCAN by independent particles, moved to HSE06's gap, without excitons, local fields, phonons or spin–orbit coupling", "program": "dft", "known_error": "In our tests on 54 crystals with direct gaps over 1.2 eV, it missed the refractive index measured below the gap by 3% on average, while Abbe numbers were about a quarter too high, and absorption near the edge was often only half the measured."}, "notes": ["The onsets share the error of HSE06's gap. In our tests on eight compounds of Cr, Fe, Co or Ni without moments, HSE06's gap was always wider than the measured one, by 0.5 to 2.3 eV, about as much as it lay above plain r²SCAN's.", "Coordinates of k are in the reciprocal axes of the conventional cell.", "The remaining notes are on the crystal's structure and ground state.", "The gap in r²SCAN is typically 20 to 30% too narrow, by our tests."], "structure": {"cell": {"a": 6.189, "c": 8.418}, "sites": [["Cs", "4d", 0, 0.5, 0.25], ["Ni", "2a", 0, 0, 0], ["H", "8h", 0.1743, 0.1743, 0]], "relaxed_in": "r²SCAN", "starting_structure": "a calculated one, made by putting other elements into a structure from the Materials Project or the Crystallography Open Database and relaxing it with the learned potential PET-OMat"}, "values": {"refractive_index_at_long_wavelengths": 1.7, "electronic_permittivity": 2.9, "refractive_index_at_589_nm": 1.77, "refractive_index_at_589_nm_by_polarisation": {"across c": 1.74, "along c": 1.82}, "birefringence_at_long_wavelengths": 0.024, "birefringence_at_589_nm": 0.079, "abbe_number": 10, "onset_of_direct_absorption_at_1_per_μm_eV": 2.89, "onset_above_band_gap_eV": 0.15, "onset_of_direct_absorption_at_10_per_μm_eV": 3.55, "direct_absorption_at_589_nm_per_μm": 0, "efficiency_of_an_ideal_solar_cell_0.5_μm_thick_by_direct_absorption_percent": 5.5}, "ground_state": {"method": "r²SCAN", "program": "dft", "energy_above_hull_meV_per_atom": 14, "magnetic_order": "none"}, "notes_on_the_results": {"notes": ["Every transition is moved up by 1.34 eV, which makes the least direct gap 2.87 eV, as in HSE06. The band gap in HSE06 is 2.73 eV, and without phonons nothing is absorbed between the two.", "The transition across r²SCAN's least direct gap, at a point near k = (0, 0, 0.65), is weak: its Kane energy 2|p|²/m is 0.25 eV, as a mean over polarisations (0.00 across c and 0.75 along c). No transition at that point up to 3.0 eV higher has a mean Kane energy of 1 eV.", "Some polarisation reaches 1 per μm at 2.87 eV, and at 3.07 eV all of them do, a spread of 0.19 eV. By axis, it is first reached at 3.07 eV across c and 2.87 eV along c.", "Up to 10 eV, the mean ε₂, smoothed by 0.1 eV, has peaks of 1.1 at 4.2 eV, 3.9 at 6.3 eV, 1.8 at 7.9 eV and 2.4 at 9.8 eV.", "Sunlight (AM1.5G) offers 3.7 mA/cm² above the band gap of 2.73 eV, of which a film 500 nm thick on a mirror, with no reflection at its front, absorbs 2.5 by direct transitions. With only the radiative loss of a perfect absorber with that gap, a film's efficiency would be 5.5%."]}, "run_times": {"this_property": ["HSE06 single point with band energies (7 atoms, 5×5×5 k-mesh, bands at 7 k-points): 14 s on 16 vCPUs (Intel Xeon).", "r²SCAN single point with independent-particle optics (7 atoms, 5×5×5 k-mesh, 56 bands, k·p interpolation between the k-points): 26 s on 4 vCPUs (Intel Xeon).", "r²SCAN single point with independent-particle optics (7 atoms, 5×5×5 k-mesh, 1 k-point for the optics, 18 empty bands): 9 s on 4 vCPUs (Intel Xeon).", "Together these used 6.1 vCPU-minutes."]}}